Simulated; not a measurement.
{"formula": "Sr2Ti2O5", "space_group": "Cc", "property": "band gap", "method": {"name": "HSE06, without phonons or spin–orbit coupling", "program": "dft", "known_error": "In our tests on seven magnetic oxides of Ti or V, HSE06's gap was 0.9 to 2.2 eV wider than the measured one."}, "notes": ["The least direct gap is taken within one spin.", "HSE06's band edges were sought on its k-mesh, at points where the ground state's bands lie at or near their edges, and where its own levels pointed to a narrower gap. So a place that symmetry doesn't fix is usually taken from those bands, and is only rough.", "HSE06 can hold up moments and open a false gap in a compound that is really a metal, as many with one d electron or a mixed valence are.", "Coordinates of k are in the reciprocal axes of the conventional cell.", "The remaining notes are on the crystal's structure and ground state.", "r²SCAN+U can choose the wrong magnetic order, or give one to a crystal that really has none.", "A U can give moments to a compound with one d electron that really has none, as it does the metal SrVO₃, and VO₂, whose ions really pair.", "With a U, an order of the d orbitals can distort a crystal far more than it really does."], "caution": "The crystal's structure or ground state is in some doubt; see the notes after the results.", "structure": {"cell": {"a": 16.951, "b": 5.696, "c": 5.593, "beta": 109.23}, "sites": [["Sr", "4a", 0, 0.2329, 0], ["Sr", "4a", 0.2154, 0.2668, 0.2175], ["Ti", "4a", 0.1074, 0.25, 0.6099], ["Ti", "4a", 0.3577, 0.1824, 0.8215], ["O", "4a", 0.102, 0.4917, 0.3604], ["O", "4a", 0.1136, 0.0057, 0.8569], ["O", "4a", 0.245, 0.2818, 0.7524], ["O", "4a", 0.3579, 0.1316, 0.4718], ["O", "4a", 0.4707, 0.2814, 0.9789]], "relaxed_in": "r²SCAN+U (U = 1.4 eV on Ti)", "starting_structure": "a calculated one from the Materials Project"}, "values": {"band_gap_eV": 1.3, "gap_type": "indirect", "valence_top_at": "near k = (0.95, 0, −0.39)", "conduction_bottom_at": "Γ", "least_direct_gap_eV": 1.44, "least_direct_gap_at": "near k = (0.44, 0, 0)", "sizes_of_the_largest_moments_within_atomic_spheres_μB": {"Ti": 0.66}}, "ground_state": {"method": "r²SCAN+U", "program": "dft", "energy_above_hull_meV_per_atom": 60, "band_gap_eV": 0.62, "magnetic_order": "ferromagnetic", "kind_of_order_is_decided_in_this_method": false}, "notes_on_the_results": {"notes": ["Both edges belong to the majority spin.", "The remaining notes are on the crystal's structure and ground state.", "The crystal's relaxation began in space group Ima2 with 18 atoms in the primitive cell, and didn't keep that symmetry.", "The lowest calculated mixture of competing phases rests on the fitted energy of Ti, with which that metal's compounds are usually off by 0.1 eV for each of its atoms, and seldom by over 0.3. Alloys and other metal-rich compounds of Ti are left out in r²SCAN+U, and one of them might lower the mixture.", "The magnetic order is undecided, since an order that lay near or below parallel spins in rougher runs has no final run on this structure."]}, "run_times": {"this_property": ["HSE06 single point with band energies (18 atoms, 32 k-points, bands at 4 k-points, spin-polarised): 76 s on 16 vCPUs (AMD EPYC)."]}}